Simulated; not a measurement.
{"formula": "KNbOBr4", "space_group": "C2", "property": "electric field gradients and quadrupole couplings", "method": {"name": "r²SCAN+rVV10", "program": "dft", "known_error": "In our tests on 74 crystals, 83 quadrupole couplings of various elements lay typically 10% from the measured ones, and within 25% four times in five, though small ones can be far off."}, "notes": ["The gradients are for atoms at rest. Vzz is the tensor's principal value of largest size. A coupling is the size of eQVzz/h, for the isotope's tabulated quadrupole moment Q (Stone, IAEA, INDC(NDS)-0833, 2021). A site's number counts its element's sites in the structure's order.", "The remaining notes are on the crystal's structure and ground state.", "The gap of a halide in r²SCAN+rVV10 is typically 25 to 35% too narrow, by our tests."], "values": {"sites": {"K": {"Vzz_1e21_V_per_m2": 0.54, "asymmetry": 0.67, "isotope": "39K", "quadrupole_coupling_size_MHz": 0.788, "highest_NQR_line_MHz": 0.423}, "Nb": {"Vzz_1e21_V_per_m2": -14.5, "asymmetry": 0.1, "isotope": "93Nb", "quadrupole_coupling_size_MHz": 112, "highest_NQR_line_MHz": 18.7}, "O": {"Vzz_1e21_V_per_m2": -1.89, "asymmetry": 0.31, "isotope": "17O", "quadrupole_coupling_size_MHz": 1.17, "highest_NQR_line_MHz": 0.345}, "Br1": {"Vzz_1e21_V_per_m2": 19.1, "asymmetry": 0.43, "Vzz_axis": "towards a neighbouring Nb", "isotope": "79Br", "quadrupole_coupling_size_MHz": 142, "highest_NQR_line_MHz": 73.3}, "Br2": {"Vzz_1e21_V_per_m2": 19.8, "asymmetry": 0.36, "Vzz_axis": "towards a neighbouring Nb", "isotope": "79Br", "quadrupole_coupling_size_MHz": 148, "highest_NQR_line_MHz": 75.7}}}, "structure": {"cell": {"a": 13.173, "b": 4, "c": 7.527, "beta": 107.1}, "sites": [["K", "2a", 0, 0, 0], ["Nb", "2b", 0, 0.5642, 0.5], ["O", "2b", 0, 0.0046, 0.5], ["Br", "4c", 0.1412, 0.4952, 0.3326], ["Br", "4c", 0.1448, 0.4959, 0.8109]], "relaxed_in": "r²SCAN+rVV10", "starting_structure": "a calculated one, made by putting other elements into a structure from the Materials Project or the Crystallography Open Database and relaxing it with the learned potential PET-OMat"}, "ground_state": {"method": "r²SCAN+rVV10", "program": "dft", "energy_above_hull_meV_per_atom": 0, "magnetic_order": "none"}, "notes_on_the_results": {"notes": ["By Löwdin's projections, Br1's p orbital along the axis of Vzz holds 1.67 electrons, and the two across it 1.85 each on average; Br2's p orbital along the axis of Vzz holds 1.68 electrons, and the two across it 1.86 each on average. These counts move charge from anions to cations, so they compare only between sites with like neighbours, and to about 0.03 electron. In our tests an imbalance of under 0.2 electron followed the gradient poorly."]}, "run_times": {"this_property": ["r²SCAN+rVV10 single point with electric field gradients (7 atoms, 225 k-points): 22 s on 4 vCPUs (AMD EPYC).", "r²SCAN+rVV10 single point (7 atoms, 225 k-points): 25 s on 4 vCPUs (AMD EPYC).", "Together these used 3.1 vCPU-minutes."]}}